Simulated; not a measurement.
{"formula": "Na2VO(P2O7)", "space_group": "P2_1/c", "property": "electric field gradients and quadrupole couplings", "method": {"name": "r²SCAN+U (U = 1 eV on V)", "program": "dft", "known_error": "In our tests on 74 crystals, none a known magnet or with a U, 83 quadrupole couplings lay typically 10% from the measured ones, but small ones can be far off, and in four salts with nearly degenerate d orbitals Fe's Mössbauer splittings were mostly 1.6 to 3 times too large."}, "notes": ["The gradients are for atoms at rest. Vzz is the tensor's principal value of largest size. A coupling is the size of eQVzz/h, for the isotope's tabulated quadrupole moment Q (Stone, IAEA, INDC(NDS)-0833, 2021). A site's number counts its element's sites in the structure's order.", "The gradients are those of the magnetic state, whose order, uneven filling of the orbitals or slight distortion can give a site a gradient or an asymmetry that the structure's symmetry forbids. Where it makes a site's atoms differ, the largest is given. An NQR line leaves out the hyperfine field of that order, which would split it.", "The remaining notes are on the crystal's structure and ground state.", "r²SCAN+U can choose the wrong magnetic order, or give one to a crystal that really has none.", "A U can give moments to a compound with one d electron that really has none, as it does the metal SrVO₃, and VO₂, whose ions really pair."], "caution": "The crystal's structure or ground state is in some doubt; see the notes after the results.", "values": {"sites": {"Na1": {"Vzz_1e21_V_per_m2": 1.94, "asymmetry": 0.22, "Vzz_axis": "at 89° to its shortest bond (to O)", "isotope": "23Na", "quadrupole_coupling_size_MHz": 4.88, "highest_NQR_line_MHz": 2.46}, "Na2": {"Vzz_1e21_V_per_m2": 0.81, "asymmetry": 0.7, "Vzz_axis": "at 70° to its shortest bond (to O)", "isotope": "23Na", "quadrupole_coupling_size_MHz": 2.03, "highest_NQR_line_MHz": 1.09}, "V": {"Vzz_1e21_V_per_m2": 0.73, "asymmetry": 0.4, "isotope": "51V", "quadrupole_coupling_size_MHz": 0.919, "highest_NQR_line_MHz": 0.194}, "P1": {"Vzz_1e21_V_per_m2": 6.79, "asymmetry": 0.42}, "P2": {"Vzz_1e21_V_per_m2": 4.93, "asymmetry": 0.23}, "O1": {"Vzz_1e21_V_per_m2": 9.67, "asymmetry": 0.15, "isotope": "17O", "quadrupole_coupling_size_MHz": 5.99, "highest_NQR_line_MHz": 1.79}, "O2": {"Vzz_1e21_V_per_m2": 8.8, "asymmetry": 0.44, "isotope": "17O", "quadrupole_coupling_size_MHz": 5.45, "highest_NQR_line_MHz": 1.58}, "O3": {"Vzz_1e21_V_per_m2": 7.9, "asymmetry": 0.13, "isotope": "17O", "quadrupole_coupling_size_MHz": 4.89, "highest_NQR_line_MHz": 1.46}, "O4": {"Vzz_1e21_V_per_m2": 9.26, "asymmetry": 0.28, "isotope": "17O", "quadrupole_coupling_size_MHz": 5.73, "highest_NQR_line_MHz": 1.69}, "O5": {"Vzz_1e21_V_per_m2": 9.19, "asymmetry": 0.36, "isotope": "17O", "quadrupole_coupling_size_MHz": 5.69, "highest_NQR_line_MHz": 1.67}, "O6": {"Vzz_1e21_V_per_m2": 12.8, "asymmetry": 0.45, "isotope": "17O", "quadrupole_coupling_size_MHz": 7.91, "highest_NQR_line_MHz": 2.29}, "O7": {"Vzz_1e21_V_per_m2": -2.32, "asymmetry": 0.02, "isotope": "17O", "quadrupole_coupling_size_MHz": 1.43, "highest_NQR_line_MHz": 0.43}, "O8": {"Vzz_1e21_V_per_m2": 9.38, "asymmetry": 0.52, "isotope": "17O", "quadrupole_coupling_size_MHz": 5.8, "highest_NQR_line_MHz": 1.66}}}, "structure": {"cell": {"a": 7.694, "b": 13.344, "c": 6.284, "beta": 99.56}, "sites": [["Na", "4e", 0.03, 0.1306, 0.4401], ["Na", "4e", 0.4342, 0.2123, 0.34], ["V", "4e", 0.2719, 0.5753, 0.7336], ["P", "4e", 0.1404, 0.1344, 0.9609], ["P", "4e", 0.328, 0.5187, 0.252], ["O", "4e", 0.0332, 0.6393, 0.6977], ["O", "4e", 0.1351, 0.0626, 0.1463], ["O", "4e", 0.2132, 0.2359, 0.0298], ["O", "4e", 0.2159, 0.5339, 0.0294], ["O", "4e", 0.27, 0.5907, 0.4145], ["O", "4e", 0.2854, 0.0924, 0.8205], ["O", "4e", 0.3912, 0.6717, 0.8184], ["O", "4e", 0.4766, 0.0246, 0.2555]], "relaxed_in": "r²SCAN+U (U = 1 eV on V)", "starting_structure": "a calculated one from the Materials Project"}, "ground_state": {"method": "r²SCAN+U", "program": "dft", "energy_above_hull_meV_per_atom": 9, "magnetic_order": "ferrimagnetic", "kind_of_order_is_decided_in_this_method": false}, "notes_on_the_results": {"notes": ["The remaining notes are on the crystal's structure and ground state.", "Learned potentials relaxed some other structures of this formula and put them higher, and DFT didn't calculate them, so one may still be lower.", "The magnetic order is undecided, since the lowest states are too close to rank with confidence.", "The gap depends on the order: in r²SCAN+U and on the same k-points, another state, with opposed spins and no net moment, has a gap that is 0.17 eV wider.", "The electrons with a U may settle in several states, and this is the lowest that a search found in this cell."]}, "run_times": {"this_property": ["r²SCAN+U single point with electric field gradients (52 atoms, 64 k-points, spin-polarised): 3.5 min on 16 vCPUs (AMD EPYC)."]}}